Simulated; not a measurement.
{"formula": "CsYbS2", "space_group": "R-3m", "property": "electric field gradients and quadrupole couplings", "method": {"name": "r²SCAN+rVV10", "program": "dft", "known_error": "In our tests on 74 crystals, none a known magnet or with a U, 83 quadrupole couplings lay typically 10% from the measured ones, but small ones can be far off, and in four salts with nearly degenerate d orbitals Fe's Mössbauer splittings were mostly 1.6 to 3 times too large."}, "notes": ["The gradients are for atoms at rest. Vzz is the tensor's principal value of largest size. A coupling is the size of eQVzz/h, for the isotope's tabulated quadrupole moment Q (Stone, IAEA, INDC(NDS)-0833, 2021).", "Spin–orbit coupling is left out, which can move the gradients at and beside Yb. In our tests it moved some heavy elements' by next to nothing, and Bi's in Bi₂Se₃ by over half.", "The gradients are those of the magnetic state, whose order, uneven filling of the orbitals or slight distortion can give a site a gradient or an asymmetry that the structure's symmetry forbids. Where it makes a site's atoms differ, the largest is given. An NQR line leaves out the hyperfine field of that order, which would split it.", "The remaining notes are on the crystal's structure and ground state.", "r²SCAN binds trivalent Yb too weakly, by about 0.6 eV for each Yb atom beyond its usual error, and divalent YbCl₂ by 0.4, in our tests against measurement. It also puts Yb's filled 4f levels too high, which narrows the gap of a compound of divalent Yb or closes it.", "r²SCAN+rVV10 can give a metal moments that are too large, or that the real one lacks, and can choose the wrong order."], "caution": "Some of these results are doubtful; see the notes after them.", "values": {"sites": {"Cs": {"Vzz_1e21_V_per_m2": -18.4, "asymmetry": 0.0, "isotope": "133Cs", "quadrupole_coupling_size_MHz": 1.53, "highest_NQR_line_MHz": 0.328}, "Yb": {"Vzz_1e21_V_per_m2": null}, "S": {"Vzz_1e21_V_per_m2": 1.73, "asymmetry": 0.1, "Vzz_axis": "along c", "isotope": "33S", "quadrupole_coupling_size_MHz": 2.9, "highest_NQR_line_MHz": 1.45}}}, "structure": {"cell": {"a": 4.036, "c": 23.775}, "sites": [["Cs", "3a", 0, 0, 0], ["Yb", "3b", 0, 0, 0.5], ["S", "6c", 0, 0, 0.2262]], "relaxed_in": "r²SCAN+rVV10", "starting_structure": "a calculated one from the Materials Project"}, "ground_state": {"method": "r²SCAN+rVV10", "program": "dft", "energy_above_hull_meV_per_atom": 0, "magnetic_order": "antiferromagnetic"}, "notes_on_the_results": {"notes": ["In 10²¹ V/m², Vzz comes out as +2.66 (asymmetry 0.33) at Yb. That isn't given as a value, since the f shell may be partly filled, and this calculation can't be relied on for which of its orbitals are filled.", "By Löwdin's projections, S's p orbital along the axis of Vzz holds 1.52 electrons, and the two across it 1.59 each on average. These counts move charge from anions to cations, so they compare only between sites with like neighbours, and to about 0.03 electron. In our tests an imbalance of under 0.2 electron followed the gradient poorly.", "At Cs, a coarser mesh of k-points may change the gradient by up to a quarter, or by 0.04 × 10²¹ V/m² where it is small.", "The remaining notes are on the crystal's structure and ground state.", "With an open 4f shell on Yb, the crystal may really have a gap: in our tests r²SCAN left none in NaYbS₂, to which HSE06 gave 2.2 eV."]}, "run_times": {"this_property": ["r²SCAN+rVV10 single point with electric field gradients, 2 runs (8 atoms, spin-polarised): 94 s (972 k-points) and 2.5 min (1,920 k-points) on 16 vCPUs (AMD EPYC).", "r²SCAN+rVV10 single point (8 atoms, 1,568 k-points, spin-polarised): 1.8 min on 16 vCPUs (AMD EPYC).", "Together these used 94 vCPU-minutes."]}}